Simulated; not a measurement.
{"formula": "SnGeS3", "space_group": "P2_1/c", "property": "surface energy and band edges", "of": {"face": "(1 1 0)", "termination": "Sn, with S at 1.45 Å beneath it as cut"}, "method": {"name": "r²SCAN+rVV10 on a slab, with HSE06 for the band edges that are marked so", "program": "dft", "known_error": "In our tests on ten faces, ionisation energies were on average 0.4 eV off in HSE06 and 0.8 in r²SCAN, and up to 1.1 and 1.7 too low (MgO), and seven faces' affinities 0.3 and 0.4 eV off on average, and up to 0.9 and 1.2; the surface energy is untested."}, "notes": ["Layers, chains or molecules can stay where the learned potential left them, with forces under the limit, so the outer atoms' moves are unsure.", "The cut isn't flat, but goes round some atoms.", "The cut breaks 4.7 Sn–S (2.88 Å) bonds per nm², for the two new faces together.", "The slab is bare and stoichiometric. A learned potential (PET-OMat) chose its cut and starting positions, from which r²SCAN+rVV10 relaxed it, with its middle held. A reconstruction may have been missed.", "The values leave out spin–orbit coupling.", "The remaining notes are on the crystal's structure and ground state.", "The gap in r²SCAN+rVV10 is typically 20 to 30% too narrow, by our tests."], "caution": "The crystal's structure or ground state is in some doubt; see the notes after the results.", "values": {"surface_energy_J_per_m2": 0.23, "ionisation_energy_eV": 5.21, "electron_affinity_eV": 3.57, "ionisation_energy_hse06_eV": 5.41, "electron_affinity_hse06_eV": 3.24, "gap_at_face_eV": 1.64, "tensile_surface_stress_averaged_over_directions_N_per_m": 0.1, "outer_atoms_move_out_from_slab_middle_A": {"Sn": -0.43}}, "structure": {"cell": {"a": 7.312, "b": 10.14, "c": 6.849, "beta": 105.2}, "sites": [["Sn", "4e", 0.1234, 0.0802, 0.2743], ["Ge", "4e", 0.3177, 0.7093, 0.4966], ["S", "4e", 0.0529, 0.6769, 0.9196], ["S", "4e", 0.2225, 0.5054, 0.415], ["S", "4e", 0.4907, 0.2159, 0.6873]], "relaxed_in": "r²SCAN+rVV10", "starting_structure": "a measured one from the Crystallography Open Database", "slab": {"atoms": 60, "thickness_A": 17.4, "surface_cell": {"a": 6.85, "b": 12.5, "gamma": 98.8}}}, "ground_state": {"method": "r²SCAN+rVV10", "program": "dft", "energy_above_hull_meV_per_atom": 0, "magnetic_order": "none"}, "notes_on_the_results": {"notes": ["Another cut of this face gives 0.33 J/m².", "The remaining notes are on the crystal's structure and ground state.", "Learned potentials relaxed some other structures of this formula and put them higher, and DFT didn't calculate them, so one may still be lower."]}, "run_times": {"this_property": ["The learned potential PET-OMat, first guess at the structure, which DFT may not use (20 atoms): 9 s on 4 vCPUs (AMD EPYC).", "The learned potential PET-OMat, screening and relaxations of candidate slabs, 3 runs (at most 128 atoms): from 98 s (1 face) to 6.1 min (16 faces) on 16 vCPUs, summing to 10 min.", "r²SCAN+rVV10 relaxation in a fixed cell (40 atoms, 6 k-points, cell with vacuum, 7 steps): 73 s on 4 vCPUs (Intel Xeon 6975P-C).", "r²SCAN+rVV10 relaxation in a fixed cell (40 atoms, 6 k-points, cell with vacuum, 7 steps): 43 s on 16 vCPUs (AMD EPYC).", "r²SCAN+rVV10 single point, 4 runs: from 11 s (20 atoms, 24 k-points) to 60 s (40 atoms, 6 k-points, cell with vacuum) on 4 vCPUs, summing to 1.9 min.", "r²SCAN+rVV10 relaxation in a fixed cell, 6 runs (cell with vacuum): from 20 s (40 atoms, 9 k-points, 9 steps) to 50 s (60 atoms, 6 k-points, 8 steps) on 16 vCPUs (AMD EPYC), summing to 3.2 min.", "r²SCAN+rVV10 single point, 10 runs (cell with vacuum): from 8 s (40 atoms, 4 k-points) to 32 s (60 atoms, 6 k-points) on 16 vCPUs, summing to 2.6 min.", "r²SCAN+rVV10 single point (20 atoms, 3×3×3 k-mesh): 23 s on 4 vCPUs (Intel Xeon).", "r²SCAN+rVV10 single point with band energies, 4 runs (60 atoms, cell with vacuum): from 31 s (6 k-points, bands at 14 k-points) to 49 s (6 k-points, bands at 17 k-points) on 16 vCPUs (AMD EPYC), summing to 2.6 min.", "r²SCAN+rVV10 single point with band energies, 2 runs (20 atoms, bands at 1 k-point): 17 s (20 k-points) and 19 s (24 k-points) on 4 vCPUs (Intel Xeon).", "HSE06 single point with band energies (20 atoms, 24 k-points, bands at 2 k-points): 38 s on 32 vCPUs (Intel Xeon).", "HSE06 single point, 4 runs (40 atoms, cell with vacuum): from 25 s (2 k-points) to 3.4 min (4 k-points) on 16 vCPUs, summing to 5.4 min.", "Together these used 7.3 vCPU-hours.", "These runs were for 4 cuts of its faces together."]}}